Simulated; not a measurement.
{"formula": "Ca4MgNb3N8", "space_group": "R-3m", "property": "plasma frequency and Fermi velocity", "method": {"name": "r²SCAN", "program": "The DFT code and BoltzTraP2 26.3.1", "known_error": "In our tests on 28 metals, its plasma frequencies missed the measured ones by 13% in the median and were mostly too high, most of all in the magnets Fe and FeSn, at 1.7 and 2.6 times the measured."}, "notes": ["BoltzTraP2 interpolated the bands from 146 irreducible k-points. The sums over the Fermi surface are at 300 K, without spin–orbit coupling. The plasma frequency is Drude's, unscreened. All electrons are taken to have one mean free path λ, which isn't calculated. Correlations that make electrons heavier are left out."], "values": {"plasma_frequency_eV": 3.17, "rms_fermi_velocity_1e5_m_per_s": 5.62, "resistivity_times_mean_free_path_1e-16_ohm_m2": 27.5, "lowest_plasma_frequency_eV": 2.94, "highest_plasma_frequency_eV": 3.28, "resistivity_times_mean_free_path_along_best_axis_1e-16_ohm_m2": 26.2, "resistivity_times_mean_free_path_along_worst_axis_1e-16_ohm_m2": 30.6}, "structure": {"cell": {"a": 6.39, "c": 16.496}, "sites": [["Ca", "3a", 0, 0, 0], ["Ca", "9e", 0.5, 0, 0], ["Mg", "3b", 0, 0, 0.5], ["Nb", "9d", 0.5, 0, 0.5], ["N", "6c", 0, 0, 0.2383], ["N", "18h", 0.1592, 0.8408, 0.0969]], "relaxed_in": "r²SCAN", "starting_structure": "a calculated one from the Alexandria database"}, "ground_state": {"method": "r²SCAN", "program": "dft", "energy_above_hull_meV_per_atom": 49, "magnetic_order": "none"}, "notes_on_the_results": {"notes": ["The plasma frequency is 3.28 eV in the ab plane and 2.94 along c, with a root mean square of 3.17. On their own k-mesh, these sums have 0.15 states per eV and atom at the Fermi level.", "The resistivity times λ is 26.2 × 10⁻¹⁶ Ω m² in the ab plane and 30.6 along c, with a harmonic mean of 27.5.", "The remaining notes are on the crystal's structure and ground state.", "The ground state's Fermi level lies about 0.9 eV above a gap of about 0.3 eV, with 1 electron between them for every 16 atoms."]}, "run_times": {"this_property": ["r²SCAN single point with band energies, 3 runs (16 atoms, 6×6×6 k-mesh): from 8 s (bands at 49 k-points) to 21 s (bands at 320 k-points) on 16 vCPUs (AMD EPYC), summing to 41 s.", "BoltzTraP2, band interpolation and Boltzmann transport, 2 runs (16 atoms, 3 bands): 2 s (146 irreducible k-points) and 3 s (49 irreducible k-points) on 4 vCPUs (AMD EPYC).", "Together these used 11 vCPU-minutes."]}}